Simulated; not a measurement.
{"formula": "Mg6ZnMnO8", "space_group": "P4/mmm", "property": "band gap", "method": {"name": "HSE06, without phonons or spin–orbit coupling", "program": "dft", "known_error": "In our tests on eight chalcogenides of divalent manganese, HSE06 missed the measured gap by 0.3 eV on average, and was about 1 eV too narrow in the one oxide."}, "notes": ["Excitations within a partly filled d shell can absorb light far below this gap.", "The remaining notes are on the crystal's structure and ground state.", "r²SCAN+U can choose the wrong magnetic order, or give one to a crystal that really has none."], "structure": {"cell": {"a": 4.253, "c": 8.5}, "sites": [["Mg", "1a", 0, 0, 0], ["Mg", "1c", 0.5, 0.5, 0], ["Mg", "4i", 0, 0.5, 0.2478], ["Zn", "1b", 0, 0, 0.5], ["Mn", "1d", 0.5, 0.5, 0.5], ["O", "2e", 0, 0.5, 0.5], ["O", "2f", 0, 0.5, 0], ["O", "2g", 0, 0, 0.2476], ["O", "2h", 0.5, 0.5, 0.2419]], "relaxed_in": "r²SCAN+U (U = 1.7 eV on Mn)", "starting_structure": "a calculated one from the Materials Project"}, "values": {"band_gap_eV": 3.27, "gap_type": null, "least_direct_gap_eV": null, "sizes_of_the_largest_moments_within_atomic_spheres_μB": {"Mn": 4.16}}, "ground_state": {"method": "r²SCAN+U", "program": "dft", "energy_above_hull_meV_per_atom": 27, "band_gap_eV": 2.37, "magnetic_order": "antiferromagnetic"}, "notes_on_the_results": {"notes": ["Whether the gap is direct is left open, since the calculated cell, of 32 atoms, is nearly 16 copies of a smaller one, whose bands it folds together."]}, "run_times": {"this_property": ["HSE06 single point (32 atoms, 32 k-points, spin-polarised): 31 s on 16 vCPUs (AMD EPYC)."]}}